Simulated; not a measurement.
{"series": "A free film of tetragonal (P4₂/nmc) HfO2 with (110) faces, 8 layers of cations thick, bare", "what_changes": "the strain", "about": "These values are gathered from the members' own records, and the series may have further members that aren't given here. A pair of members is compared in the methods that have both. The methods disagree on it if two put it in opposite orders, each by more than any stated margin, and it's otherwise too close to tell if one is within that margin. Signs are counted likewise. A percentage is null where the mean size is within the margin. Agreement between methods doesn't show that they're right.", "quantities": [{"quantity": "the mean surface energy of its two faces, in J/m²", "methods_and_checks": ["Single points, in VASP unless another code is named, on r²SCAN+rVV10 structures that the learned potential PET-MAD searched, at 0 K with static nuclei. One-shot HSE06 is HSE06's energy and levels on r²SCAN+rVV10's orbitals, without self-consistency. r²SCAN+rVV10's bare surface energies, as means over Wulff shapes, against 17 measured on oxides, nearly all by calorimetry on powders: 28% off on average (our mark is 25%), and 7 are too large in size; the changes between them are 79% off (mark 50%), and 37 of 49 go the right way. This missed our marks. The measurements disagree too: monoclinic ZrO2 has 3.45 J/m² by its heat of solution (Radha et al., 2009), and 1.93 by that of adsorbing water (Drazin and Castro, 2015). r²SCAN+rVV10's shifts of the outer atoms, against 18 from diffraction on TiO2, Al2O3, MgO and ZnO: 64% off on average (our mark is 40%), and 12 are too large in size; 16 of 18 have the right sign. This missed our marks. A search with twice the effort, from another seed, found a lower form, by over 0.02 J/m², in 0 of 40 bare films that keep their phase. The largest gain was 0.00 J/m², or 0% of their mean surface energy. The records give the forms so found, but a film with no such start may have missed as much."], "members": [{"member": "at its crystal's own lattice", "note": "A film that we count as having left this phase is 0.70 J/m² lower in r²SCAN+rVV10. Any faces with which it leaves its phase are passed over, so its faces needn't be those that it has at other thicknesses.", "r²SCAN+rVV10": 2.15, "r²SCAN": 1.847, "PBEsol": 1.79, "LDA": 2.139, "one-shot HSE06": 1.697, "HSE06": 1.694}, {"member": "with its lattice free", "note": "It isn't the lowest form, as even at the crystal's own lattice a film that we count as having left this phase lies 0.62 J/m² lower in r²SCAN+rVV10.", "r²SCAN+rVV10": 2.071, "r²SCAN": 1.812, "PBEsol": 1.718, "LDA": 1.96, "one-shot HSE06": 1.654, "HSE06": 1.65}], "agreement": {"margin": 0.02, "all methods": {"on_each_member's_sign": {"agree": 2, "disagree": 0}, "on_each_pair's_order": {"agree": 1, "disagree": 0}}, "r²SCAN against r²SCAN+rVV10": {"on_each_member's_sign": {"agree": 2, "disagree": 0}, "on_each_pair's_order": {"agree": 1, "disagree": 0}, "mean_difference": -0.281, "mean_absolute_difference_as_percent_of_the_mean_size": 13.3, "mean_absolute_difference_in_changes_between_members_as_percent_of_their_mean_size": 55.7}, "PBEsol against r²SCAN+rVV10": {"on_each_member's_sign": {"agree": 2, "disagree": 0}, "on_each_pair's_order": {"agree": 1, "disagree": 0}, "mean_difference": -0.357, "mean_absolute_difference_as_percent_of_the_mean_size": 16.9, "mean_absolute_difference_in_changes_between_members_as_percent_of_their_mean_size": 8.9}, "LDA against r²SCAN+rVV10": {"on_each_member's_sign": {"agree": 2, "disagree": 0}, "on_each_pair's_order": {"agree": 1, "disagree": 0}, "mean_difference": -0.061, "mean_absolute_difference_as_percent_of_the_mean_size": 2.9, "mean_absolute_difference_in_changes_between_members_as_percent_of_their_mean_size": 126.6}, "one-shot HSE06 against r²SCAN+rVV10": {"on_each_member's_sign": {"agree": 2, "disagree": 0}, "on_each_pair's_order": {"agree": 1, "disagree": 0}, "mean_difference": -0.435, "mean_absolute_difference_as_percent_of_the_mean_size": 20.6, "mean_absolute_difference_in_changes_between_members_as_percent_of_their_mean_size": 45.6}, "HSE06 against r²SCAN+rVV10": {"on_each_member's_sign": {"agree": 2, "disagree": 0}, "on_each_pair's_order": {"agree": 1, "disagree": 0}, "mean_difference": -0.439, "mean_absolute_difference_as_percent_of_the_mean_size": 20.8, "mean_absolute_difference_in_changes_between_members_as_percent_of_their_mean_size": 44.3}}}, {"quantity": "the film's energy over the compound's usual crystal, in meV per cation", "methods_and_checks": ["Single points, in VASP unless another code is named, on r²SCAN+rVV10 structures that the learned potential PET-MAD searched, at 0 K with static nuclei. One-shot HSE06 is HSE06's energy and levels on r²SCAN+rVV10's orbitals, without self-consistency. r²SCAN+rVV10's bare surface energies, as means over Wulff shapes, against 17 measured on oxides, nearly all by calorimetry on powders: 28% off on average (our mark is 25%), and 7 are too large in size; the changes between them are 79% off (mark 50%), and 37 of 49 go the right way. This missed our marks. The measurements disagree too: monoclinic ZrO2 has 3.45 J/m² by its heat of solution (Radha et al., 2009), and 1.93 by that of adsorbing water (Drazin and Castro, 2015). r²SCAN+rVV10's shifts of the outer atoms, against 18 from diffraction on TiO2, Al2O3, MgO and ZnO: 64% off on average (our mark is 40%), and 12 are too large in size; 16 of 18 have the right sign. This missed our marks. A search with twice the effort, from another seed, found a lower form, by over 0.02 J/m², in 0 of 40 bare films that keep their phase. The largest gain was 0.00 J/m², or 0% of their mean surface energy. The records give the forms so found, but a film with no such start may have missed as much."], "members": [{"member": "at its crystal's own lattice", "note": "A film that we count as having left this phase is 0.70 J/m² lower in r²SCAN+rVV10. Any faces with which it leaves its phase are passed over, so its faces needn't be those that it has at other thicknesses.", "r²SCAN+rVV10": 564.0, "r²SCAN": 522.3, "PBEsol": 498.0, "LDA": 548.6, "one-shot HSE06": 499.8, "HSE06": 498.4}, {"member": "with its lattice free", "note": "It isn't the lowest form, as even at the crystal's own lattice a film that we count as having left this phase lies 0.62 J/m² lower in r²SCAN+rVV10.", "r²SCAN+rVV10": 548.0, "r²SCAN": 515.2, "PBEsol": 483.4, "LDA": 512.1, "one-shot HSE06": 491.1, "HSE06": 489.4}], "agreement": {"margin": 3.0, "all methods": {"on_each_member's_sign": {"agree": 2, "disagree": 0}, "on_each_pair's_order": {"agree": 1, "disagree": 0}}, "r²SCAN against r²SCAN+rVV10": {"on_each_member's_sign": {"agree": 2, "disagree": 0}, "on_each_pair's_order": {"agree": 1, "disagree": 0}, "mean_difference": -37.2, "mean_absolute_difference_as_percent_of_the_mean_size": 6.7, "mean_absolute_difference_in_changes_between_members_as_percent_of_their_mean_size": 55.6}, "PBEsol against r²SCAN+rVV10": {"on_each_member's_sign": {"agree": 2, "disagree": 0}, "on_each_pair's_order": {"agree": 1, "disagree": 0}, "mean_difference": -65.3, "mean_absolute_difference_as_percent_of_the_mean_size": 11.7, "mean_absolute_difference_in_changes_between_members_as_percent_of_their_mean_size": 8.7}, "LDA against r²SCAN+rVV10": {"on_each_member's_sign": {"agree": 2, "disagree": 0}, "on_each_pair's_order": {"agree": 1, "disagree": 0}, "mean_difference": -25.6, "mean_absolute_difference_as_percent_of_the_mean_size": 4.6, "mean_absolute_difference_in_changes_between_members_as_percent_of_their_mean_size": 128.1}, "one-shot HSE06 against r²SCAN+rVV10": {"on_each_member's_sign": {"agree": 2, "disagree": 0}, "on_each_pair's_order": {"agree": 1, "disagree": 0}, "mean_difference": -60.5, "mean_absolute_difference_as_percent_of_the_mean_size": 10.9, "mean_absolute_difference_in_changes_between_members_as_percent_of_their_mean_size": 45.6}, "HSE06 against r²SCAN+rVV10": {"on_each_member's_sign": {"agree": 2, "disagree": 0}, "on_each_pair's_order": {"agree": 1, "disagree": 0}, "mean_difference": -62.1, "mean_absolute_difference_as_percent_of_the_mean_size": 11.2, "mean_absolute_difference_in_changes_between_members_as_percent_of_their_mean_size": 43.8}}}, {"quantity": "the film's gap, in eV", "methods_and_checks": ["Single points, in VASP unless another code is named, on r²SCAN+rVV10 structures that the learned potential PET-MAD searched, at 0 K with static nuclei. One-shot HSE06 is HSE06's energy and levels on r²SCAN+rVV10's orbitals, without self-consistency. The crystals' ionisation energies in HSE06, one-shot or self-consistent, against 9 from photoemission on oxides and GaN: 7% off on average (our mark is 10%), and 3 are too large in size; the changes between them are 71% off (mark 50%), and 24 of 27 go the right way. This missed our marks. A search with twice the effort, from another seed, found a lower form, by over 0.02 J/m², in 0 of 40 bare films that keep their phase. The largest gain was 0.00 J/m², or 0% of their mean surface energy. The records give the forms so found, but a film with no such start may have missed as much. One-shot gaps are wider than self-consistent ones by 10% in TiO2, 32% in CeO2, and within 5% of them in our other compounds that had both."], "members": [{"member": "at its crystal's own lattice", "note": "A film that we count as having left this phase is 0.70 J/m² lower in r²SCAN+rVV10. Any faces with which it leaves its phase are passed over, so its faces needn't be those that it has at other thicknesses.", "r²SCAN+rVV10": 4.1, "one-shot HSE06": 5.34, "HSE06": 5.22}, {"member": "with its lattice free", "note": "It isn't the lowest form, as even at the crystal's own lattice a film that we count as having left this phase lies 0.62 J/m² lower in r²SCAN+rVV10.", "r²SCAN+rVV10": 4.16, "one-shot HSE06": 5.43, "HSE06": 5.31}], "agreement": {"margin": 0.05, "all methods": {"on_each_member's_sign": {"agree": 2, "disagree": 0}, "on_each_pair's_order": {"agree": 1, "disagree": 0}}, "one-shot HSE06 against r²SCAN+rVV10": {"on_each_member's_sign": {"agree": 2, "disagree": 0}, "on_each_pair's_order": {"agree": 1, "disagree": 0}, "mean_difference": 1.25, "mean_absolute_difference_as_percent_of_the_mean_size": 30.4, "mean_absolute_difference_in_changes_between_members_as_percent_of_their_mean_size": 50.0}, "HSE06 against r²SCAN+rVV10": {"on_each_member's_sign": {"agree": 2, "disagree": 0}, "on_each_pair's_order": {"agree": 1, "disagree": 0}, "mean_difference": 1.13, "mean_absolute_difference_as_percent_of_the_mean_size": 27.5, "mean_absolute_difference_in_changes_between_members_as_percent_of_their_mean_size": 50.0}}}, {"quantity": "the crystal's ionisation energy through the film's faces, as their mean, in eV", "methods_and_checks": ["Single points, in VASP unless another code is named, on r²SCAN+rVV10 structures that the learned potential PET-MAD searched, at 0 K with static nuclei. One-shot HSE06 is HSE06's energy and levels on r²SCAN+rVV10's orbitals, without self-consistency. The crystals' ionisation energies in HSE06, one-shot or self-consistent, against 9 from photoemission on oxides and GaN: 7% off on average (our mark is 10%), and 3 are too large in size; the changes between them are 71% off (mark 50%), and 24 of 27 go the right way. This missed our marks. A search with twice the effort, from another seed, found a lower form, by over 0.02 J/m², in 0 of 40 bare films that keep their phase. The largest gain was 0.00 J/m², or 0% of their mean surface energy. The records give the forms so found, but a film with no such start may have missed as much. One-shot gaps are wider than self-consistent ones by 10% in TiO2, 32% in CeO2, and within 5% of them in our other compounds that had both."], "members": [{"member": "at its crystal's own lattice", "note": "A film that we count as having left this phase is 0.70 J/m² lower in r²SCAN+rVV10. Any faces with which it leaves its phase are passed over, so its faces needn't be those that it has at other thicknesses.", "r²SCAN+rVV10": 8.16, "one-shot HSE06": 8.88, "HSE06": 8.9}, {"member": "with its lattice free", "note": "It isn't the lowest form, as even at the crystal's own lattice a film that we count as having left this phase lies 0.62 J/m² lower in r²SCAN+rVV10.", "r²SCAN+rVV10": 8.37, "one-shot HSE06": 9.08, "HSE06": 9.11}], "agreement": {"margin": 0.05, "all methods": {"on_each_member's_sign": {"agree": 2, "disagree": 0}, "on_each_pair's_order": {"agree": 1, "disagree": 0}}, "one-shot HSE06 against r²SCAN+rVV10": {"on_each_member's_sign": {"agree": 2, "disagree": 0}, "on_each_pair's_order": {"agree": 1, "disagree": 0}, "mean_difference": 0.715, "mean_absolute_difference_as_percent_of_the_mean_size": 8.7, "mean_absolute_difference_in_changes_between_members_as_percent_of_their_mean_size": 4.8}, "HSE06 against r²SCAN+rVV10": {"on_each_member's_sign": {"agree": 2, "disagree": 0}, "on_each_pair's_order": {"agree": 1, "disagree": 0}, "mean_difference": 0.74, "mean_absolute_difference_as_percent_of_the_mean_size": 9.0, "mean_absolute_difference_in_changes_between_members_as_percent_of_their_mean_size": 0.0}}}]}